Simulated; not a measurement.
{"material": "amorphous Nb₄₃Ta₃₀Ti₂₇ oxide", "nominal_atomic_percent": {"Nb": 12.78, "O": 70.28, "Ta": 8.92, "Ti": 8.02}, "how_its_cells_were_made": "The learned potential PET-MAD-S 1.6 cooled 6 melts of about 101 atoms (starting temperature 3900 to 4500 K) at 87 to 99 K/ps, with its pressure corrected to DFT's, to 45% of their starting temperature, and then to 300 K in a few ps. VASP, in r²SCAN+rVV10 without spin, then relaxed each glass's atoms and volume at 0 K. Springs kept the hot anions from pairing. So fast a quench leaves more disorder than a real glass has, and the composition may really crystallise or unmix.", "cell": "Number 3 of 6. One cell's values scatter about the glass's.", "atoms_in_the_cell": {"Nb": 13, "O": 71, "Ta": 9, "Ti": 8}, "structure": {"method": "A learned potential's quench, last relaxed in r²SCAN+rVV10 by our DFT code.", "cubic_cell_side_angstrom": 11.211, "positions_angstrom": {"Nb": [[8.95, 8.02, 0.74], [7.07, 11.02, 7.17], [7.49, 1.51, 0.45], [1.66, 4.05, 11.0], [8.66, 7.2, 8.1], [5.2, 8.15, 6.88], [3.43, 9.96, 9.63], [0.22, 8.89, 8.91], [1.68, 0.25, 6.82], [6.42, 8.88, 10.01], [4.78, 2.73, 10.08], [4.09, 6.5, 2.39], [0.53, 0.62, 3.98]], "O": [[0.9, 5.95, 2.56], [5.22, 6.33, 7.57], [2.44, 5.48, 7.27], [0.13, 3.54, 6.71], [0.89, 3.44, 1.31], [4.97, 4.1, 5.9], [1.23, 3.4, 9.29], [11.02, 9.99, 4.37], [4.2, 10.27, 2.46], [10.31, 6.8, 0.81], [2.19, 11.04, 5.18], [6.08, 0.33, 1.31], [9.36, 3.51, 8.13], [8.25, 2.3, 1.97], [3.52, 3.78, 0.01], [2.95, 7.11, 1.15], [5.38, 5.15, 1.73], [3.87, 3.39, 8.49], [3.46, 6.7, 4.15], [5.41, 2.66, 3.74], [9.26, 7.97, 3.72], [11.06, 1.24, 8.45], [0.75, 7.45, 5.25], [3.03, 11.08, 8.21], [5.76, 2.86, 0.7], [8.11, 5.59, 8.56], [8.41, 0.08, 11.09], [0.45, 8.69, 10.9], [4.75, 8.74, 8.86], [1.22, 11.18, 2.33], [6.28, 7.82, 5.37], [5.49, 10.05, 6.73], [4.89, 9.74, 11.07], [10.44, 3.98, 3.54], [5.34, 7.86, 2.34], [1.48, 2.3, 3.82], [3.52, 1.71, 1.81], [3.39, 7.97, 6.42], [0.75, 9.84, 7.37], [8.0, 4.6, 10.95], [6.03, 7.03, 10.58], [2.39, 2.09, 6.79], [10.13, 1.29, 3.48], [1.33, 5.81, 10.85], [7.1, 9.7, 3.59], [6.37, 1.27, 6.16], [0.01, 0.99, 5.93], [11.09, 0.43, 11.07], [9.85, 9.59, 1.42], [1.73, 4.81, 4.92], [4.15, 1.01, 10.38], [8.73, 7.33, 6.27], [6.86, 3.64, 7.36], [2.19, 8.7, 9.21], [7.73, 6.73, 1.44], [8.97, 2.34, 10.34], [6.63, 2.06, 9.76], [7.16, 9.15, 0.68], [10.62, 7.32, 8.39], [10.01, 10.04, 9.17], [8.6, 0.94, 7.91], [8.49, 8.06, 10.1], [2.42, 10.45, 0.12], [7.0, 8.2, 8.12], [3.16, 4.45, 2.66], [8.75, 2.28, 5.49], [0.85, 8.55, 2.27], [7.59, 3.95, 4.22], [6.78, 10.53, 9.04], [8.2, 9.99, 6.1], [5.89, 4.42, 9.56]], "Ta": [[1.78, 3.68, 7.48], [2.3, 6.55, 5.64], [9.94, 2.11, 7.0], [7.86, 3.67, 9.28], [6.48, 3.06, 5.46], [4.57, 3.22, 2.21], [6.02, 9.69, 2.14], [0.42, 10.21, 0.91], [1.12, 4.08, 3.28]], "Ti": [[3.89, 0.1, 1.04], [9.03, 2.87, 3.6], [5.21, 4.58, 7.7], [6.68, 5.7, 0.38], [11.05, 8.35, 3.86], [0.96, 7.01, 1.15], [9.82, 0.69, 9.72], [7.97, 8.53, 4.95]]}}, "density": {"method": "The volume that VASP's r²SCAN+rVV10 gave after the learned potential's quench.", "known_error": "It was 4% from the measured density (root mean square) in 45 oxide glasses and dense films.", "g_per_cm3": 5.13}, "thermal_conductivity": {"method": "Calculated by the harmonic theory of Allen and Feldman, in r²SCAN+rVV10 without spin, by our plane-wave PAW DFT code. That relaxed the cell's atoms again at its volume, to 0.003 eV/Å, and found its force constants by perturbation theory, at 500 eV and Γ. They were interpolated to 4×4×4 wavevectors, with the long-ranged forces of the Born charges. A mode's diffusivity sums its couplings to the others by the heat flux, and we gave that sum's delta function a Gaussian's standard deviation of 1.1 meV, which is four spacings of the lower half of the modes. The modes have Bose–Einstein statistics, and the structure is frozen at every temperature. Anharmonicity, the long free paths of sound waves, any electrons' heat and a film's interfaces are left out.", "known_error": "It usually reads low, and it failed its check on films. For about 55 bulk oxide glasses at room temperature, it gave a median 0.8 of the measured value, and 0.65 to 1.1 for eight in ten. About a quarter of those were measured as diffusivities, which we multiplied by our own heat capacities. For 19 oxide and nitride films the median was 0.8 too, but that range was 0.5 to 1.6, and it predicted the changes between one laboratory's films no better than assuming none. In–Zn and In–Ga–Zn oxides read 0.45 to 0.75, and no oxide of Hf or Zr could be checked. Other temperatures are nearly unchecked, and the cold values can be much lower still, as Si₃N₄'s was at 100 K.", "cautions": ["Some of these results are doubtful; see the notes after them."], "at_300_k_w_per_m_k": 0.712, "along_x_y_and_z_at_300_k_w_per_m_k": [0.675, 0.738, 0.724], "by_temperature_w_per_m_k": {"100 K": 0.361, "150 K": 0.492, "200 K": 0.588, "250 K": 0.659, "300 K": 0.712, "400 K": 0.783, "500 K": 0.824, "600 K": 0.85}, "notes_on_the_results": {"cautions": ["In this cell, some interpolated modes away from Γ are imaginary, and are left out.", "In this cell, halving or doubling the Gaussian changes the value at 100 K by 10%."]}}, "dielectric_response": {"method": "Perturbation theory in r²SCAN+rVV10 by our DFT code, on a shifted 2×2×2 mesh, with the ions' part from the harmonic modes at Γ. One soft mode can dominate that part in a cell.", "known_error": "These weren't themselves checked against measurements. In 356 oxide cells both constants were a median 2% above those of a method in VASP, whose static constant erred by about 25% against measured oxides. That one was 1.6 to 1.8 times too high for five of nine films with much La or Zr, and only 0.4 to 0.6 of the four highest measured constants, those of Nb₂O₅, SrTa₂O₆, LaLuO₃ and a bismuth borate.", "electronic_dielectric_constant": 4.53, "static_dielectric_constant": 25.9, "mean_born_charges_e": {"Nb": 6.01, "O": -2.52, "Ta": 6.5, "Ti": 5.25}}, "run_times": ["r²SCAN+rVV10 relaxation, perturbation theory with a field and Allen–Feldman sums in our DFT code (101 atoms): 696 s on 16 vCPUs (AMD EPYC)."]}